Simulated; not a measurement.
{"formula": "Ta3SCl7", "space_group": "Cm", "property": "refractive index and optical absorption", "method": {"name": "r²SCAN+rVV10 by independent particles, moved to HSE06's gap, without excitons, local fields, phonons or spin–orbit coupling", "program": "dft", "known_error": "In our tests on 54 crystals with direct gaps over 1.2 eV, it missed the refractive index measured below the gap by 3% on average, while Abbe numbers were about a quarter too high, and absorption near the edge was often only half the measured."}, "notes": ["Local fields would lower the index and the absorption most for light polarised perpendicular to its layers. In our tests on four layered semiconductors, that index less the one within the layers was 0.2 to 0.6 too high, so a large birefringence may be half the real one, and a small one many times too small or of the wrong sign.", "The onsets share the error of HSE06's gap. We have no test on such crystals, and in our tests on other compounds of early transition metals HSE06 was usually wider than the measured gap, mostly an edge of absorption, by 0.4 to 1.0 eV.", "Coordinates of k are in the reciprocal axes of the conventional cell."], "caution": "The crystal's structure or ground state is in some doubt; see the notes after the results.", "values": {"refractive_index_at_long_wavelengths": 2.48, "electronic_permittivity": 6.13, "refractive_index_at_589_nm": 1.85, "refractive_index_at_589_nm_by_polarisation": {"along b": 1.6, "at 3° from a": 1.87, "nearly perpendicular to the ab plane": 2.15}, "birefringence_at_long_wavelengths": 0.437, "birefringence_at_589_nm": 0.551, "abbe_number": null, "onset_of_direct_absorption_at_1_per_μm_eV": 1.74, "onset_above_band_gap_eV": 0.02, "onset_of_direct_absorption_at_10_per_μm_eV": 1.82, "direct_absorption_at_589_nm_per_μm": 12, "efficiency_of_an_ideal_solar_cell_0.5_μm_thick_by_direct_absorption_percent": 22.3}, "structure": {"cell": {"a": 11.743, "b": 6.776, "c": 8.354, "beta": 133.58}, "sites": [["Ta", "2a", 0, 0, 0], ["Ta", "4b", 0.2081, 0.2068, 0.0022], ["S", "2a", -0.0026, 0, 0.7117], ["Cl", "2a", 0.4347, 0, 0.264], ["Cl", "2a", 0.531, 0, 0.7839], ["Cl", "2a", 0.9135, 0, 0.2205], ["Cl", "4b", 0.1805, 0.2516, 0.26], ["Cl", "4b", 0.2816, 0.2482, 0.7828]], "relaxed_in": "r²SCAN+rVV10", "starting_structure": "a calculated one from the Alexandria database"}, "ground_state": {"method": "r²SCAN+rVV10", "program": "dft", "energy_above_hull_meV_per_atom": 0, "magnetic_order": "none"}, "notes_on_the_results": {"notes": ["Every transition is moved up by 0.63 eV, which makes the least direct gap 1.74 eV, as in HSE06. That is also its band gap, to within 0.02 eV.", "The transition across r²SCAN+rVV10's least direct gap, at the zone-boundary point k = (1, 0, −0.5), is weak: its Kane energy 2|p|²/m is 0.19 eV, as a mean over polarisations. The first transition at that point whose mean Kane energy is 1 eV or more lies 2.24 eV higher. But absorption is strong just above that gap, so the transition across the least direct gap doesn't describe the edge.", "The polarisations' onsets lie close together: their spread, from where one reaches 1 per μm to where all do, is 0.07 eV.", "Up to 9 eV, the mean ε₂, smoothed by 0.1 eV, has 5 peaks, of which the lowest in energy and the most prominent are 4.8 at 1.9 eV, 4.7 at 4.0 eV, 7.1 at 4.6 eV and 6.4 at 5.2 eV.", "Light of 589 nm lies above the direct gap, so the index there is the real part of a complex one, which we haven't tested and which can change fast with the wavelength. The mean index doesn't rise from 656 nm to 486, where it is 2.87 and 2.58, so it has no Abbe number.", "Sunlight (AM1.5G) offers 21.7 mA/cm² above the band gap of 1.73 eV, of which a film 500 nm thick on a mirror, with no reflection at its front, absorbs 17.1. With only the radiative loss of a perfect absorber with that gap, a film's efficiency would be 22.3%.", "The remaining notes are on the crystal's structure and ground state.", "At its size, the gap in r²SCAN+rVV10 is typically 20 to 40% too narrow, by our tests, and can be under half the real one."]}, "run_times": {"this_property": ["HSE06 single point with band energies (11 atoms, 4×4×4 k-mesh, bands at 2 k-points): 22 s on 16 vCPUs (Intel Xeon).", "r²SCAN+rVV10 single point with independent-particle optics (11 atoms, 4×4×4 k-mesh, 108 bands, k·p interpolation between the k-points): 37 s on 4 vCPUs (Intel Xeon).", "r²SCAN+rVV10 single point with independent-particle optics (11 atoms, 4×4×4 k-mesh, 1 k-point for the optics, 32 empty bands): 32 s on 4 vCPUs (Intel Xeon).", "Together these used 10 vCPU-minutes."]}}